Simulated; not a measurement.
{"formula": "SrPdAl", "space_group": "Pnma", "property": "electric field gradients and quadrupole couplings", "method": {"name": "r²SCAN", "program": "our DFT code", "known_error": "In our tests on 74 crystals, 83 quadrupole couplings of various elements lay typically 10% from the measured ones, and within 25% four times in five, though small ones can be far off."}, "notes": ["The gradients are for atoms at rest. Vzz is the tensor's principal value of largest size. A coupling is the size of eQVzz/h, for the isotope's tabulated quadrupole moment Q (Stone, IAEA, INDC(NDS)-0833, 2021).", "The gradient at Pd is what is left of large parts that cancel. In our repeats of gradients over 0.3 × 10²¹ V/m² that passed our other checks, our DFT code's and VASP's sizes differed by over a quarter at 3 of 36 sites of Pd and 12 of 55 of Pt."], "caution": "Some of these results are doubtful; see the notes after them.", "values": {"sites": {"Sr": {"Vzz_1e21_V_per_m2": 2.86, "asymmetry": 0.16, "isotope": "87Sr", "quadrupole_coupling_size_MHz": 21.1, "highest_NQR_line_MHz": 3.51}, "Pd": {"Vzz_1e21_V_per_m2": 7.77, "asymmetry": 0.44, "isotope": "105Pd", "quadrupole_coupling_size_MHz": 124, "highest_NQR_line_MHz": 35.9}, "Al": {"Vzz_1e21_V_per_m2": -1.24, "asymmetry": 0.66, "Vzz_axis": "at 32° to its shortest bond (to Pd)", "isotope": "27Al", "quadrupole_coupling_size_MHz": 4.39, "highest_NQR_line_MHz": 1.23}}}, "structure": {"cell": {"a": 7.474, "b": 4.305, "c": 8.608}, "sites": [["Sr", "4c", 0.0322, 0.25, 0.179], ["Pd", "4c", 0.2922, 0.25, 0.8932], ["Al", "4c", 0.1308, 0.25, 0.5516]], "relaxed_in": "r²SCAN", "starting_structure": "a calculated one from the Alexandria database"}, "ground_state": {"method": "r²SCAN", "program": "our DFT code", "energy_above_hull_meV_per_atom": 43, "magnetic_order": "none"}, "notes_on_the_results": {"notes": ["By Löwdin's projections, Al's p orbital along the axis of Vzz holds 0.79 electrons, and the two across it 0.68 each on average. These counts move charge from anions to cations, so they compare only between sites with like neighbours, and to about 0.03 electron. In our tests an imbalance of under 0.2 electron followed the gradient poorly.", "At Sr and Pd, a coarser mesh of k-points may change the gradient by up to a quarter, or by 0.04 × 10²¹ V/m² where it is small.", "The remaining notes are on the crystal's structure and ground state.", "Another structure of this formula, one built by analogy with a form of CaPdAl, in space group Pbcm, lies 30 meV per atom below the crystal."]}, "run_times": {"this_property": ["Our DFT code, r²SCAN single point with electric field gradients, 2 runs (12 atoms): 6 s (320 k-points) and 14 s (660 k-points) on 16 vCPUs (AMD EPYC).", "Our DFT code, r²SCAN single point (12 atoms, 320 k-points): 11 s on 16 vCPUs (AMD EPYC).", "Together these used 8.3 vCPU-minutes."]}}